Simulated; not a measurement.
{"formula": "Y6NiAs2", "space_group": "P-62m", "property": "relaxed structure and formation energy", "method": {"name": "r²SCAN", "program": "dft", "known_error": "On magnetic metals in our tests, it missed measured formation enthalpies by 0.08 eV per atom and volumes by 2% on average. Its competing phases and elements may have used any of our builds. Put on one zero, their energies agreed within 0.13 meV per atom in nine of ten, but about one magnetic run in fifty ended in another state."}, "notes": ["A learned potential took the relaxation's first steps, and DFT finished it. No distortion of lower symmetry was looked for, except any that an order of spins or orbitals brings, so the crystal may be unstable against one.", "The hull is built from a list of measured and predicted phases of these elements, in the same method. Most of those were relaxed by a learned potential and then loosely by DFT, which in a few left the potential's cell as it was.", "In our tests the cohesive energies of 22 transition metals missed by 0.4 eV per atom on average, and a compound carries its elements' errors in proportion.", "The states at the Fermi level are averaged over about 0.1 eV.", "A label such as Y1 counts that element's sites, in the structure's order.", "The formation energy is relative to hcp Y (ferromagnetic in r²SCAN, unlike the real metal; the moments lower that metal by about 40 meV per Y atom), ferromagnetic fcc Ni and black As (not its usual form).", "Our list of phases has no other structure of this formula, so none was compared.", "r²SCAN can give a metal moments that are too large, or that the real one lacks, and can choose the wrong order."], "values": {"formation_energy_eV_per_atom": -0.81, "energy_above_hull_meV_per_atom": 88, "cohesive_energy_eV_per_atom": 4.71, "band_gap_eV": 0.0, "states_at_fermi_level_per_eV_per_atom": 0.52, "unenhanced_sommerfeld_coefficient_mJ_per_K2_per_mol_of_atoms": 1.22, "density_g_per_cm3": 5.54, "volume_Å3_per_atom": 24.73, "magnetic_order": "ferromagnetic", "kind_of_order_is_decided_in_this_method": true, "net_moment_μB_per_formula_unit": 4.51, "dimensions_of_bonding": 3, "is_polar": false, "nearest_neighbours_Å": {"Y–Ni": 2.81, "Y–As": 3.08}, "neighbours": {"Y1": "4 As at 3.14 Å, 1 Ni at 3.29 Å and 6 Y (2 at 3.40 and 4 at 3.51 Å)", "Y2": "2 Ni at 2.81 Å, 2 As at 3.08 Å and 8 Y (2 at 3.39, 2 at 3.40 and 4 at 3.51 Å)", "Ni": "9 Y (6 at 2.81 and 3 at 3.29 Å)", "As": "9 Y (3 at 3.08 and 6 at 3.14 Å)"}, "lowest_mixture_of_other_formulas": [{"formula": "YAs", "space_group": "Fm-3m", "share_of_atoms": 0.444, "formation_energy_eV_per_atom": -1.816, "structure_is_from": "the Materials Project"}, {"formula": "Y3Ni", "space_group": "Pnma", "share_of_atoms": 0.444, "formation_energy_eV_per_atom": -0.206, "structure_is_from": "the Materials Project"}, {"formula": "Y", "share_of_atoms": 0.111}], "energy_above_that_mixture_meV_per_atom": 88}, "structure": {"cell": {"a": 7.988, "c": 4.028}, "sites": [["Y", "3f", 0.4123, 0, 0], ["Y", "3g", 0.7552, 0, 0.5], ["Ni", "1a", 0, 0, 0], ["As", "2d", "1/3", "2/3", 0.5]], "relaxed_in": "r²SCAN", "before_relaxation": {"source": "a calculated one from the Alexandria database", "space_group": "P-62m", "cell": {"a": 8.021, "c": 3.995}, "sites": [["Y", "3f", 0.4099, 0, 0], ["Y", "3g", 0.7527, 0, 0.5], ["Ni", "1a", 0, 0, 0], ["As", "2d", "1/3", "2/3", 0.5]]}}, "notes_on_the_results": {"notes": ["Through its 4 As, Y1 shares edges with 8 Y, and corners with 16 Y (Y–As–Y 69 to 140°). Through its 2 As, Y2 shares edges with 2 Y, and corners with 12 Y (Y–As–Y 69 to 140°). That count leaves out Ni."]}, "run_times": {"relaxation_and_ground_state": ["The learned potential PET-OMat, first guess at the structure, which DFT may not use (9 atoms): 6 s on 4 vCPUs (AMD EPYC).", "r²SCAN single point, 9 runs (9 atoms): from 9 s (225 k-points, light settings) to 36 s (225 k-points, spin-polarised, light settings) on 4 vCPUs (AMD EPYC), summing to 3.5 min.", "r²SCAN single point (9 atoms, 588 k-points, spin-polarised): 21 s on 16 vCPUs (AMD EPYC).", "r²SCAN relaxation (9 atoms, 250 k-points, spin-polarised, 5 steps): 20 s on 16 vCPUs (AMD EPYC).", "r²SCAN relaxation (9 atoms, 225 k-points, 5 steps): 21 s on 4 vCPUs (AMD EPYC).", "r²SCAN single point with band energies (9 atoms, 588 k-points, bands at 120 k-points, spin-polarised): 33 s on 16 vCPUs (AMD EPYC).", "Together these used 35 vCPU-minutes."]}}